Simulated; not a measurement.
{"material": "amorphous SiO₂/largely crystalline HfO₂ with an oxide layer of Tl", "family": "dipole layers between amorphous silica and largely crystalline hafnia", "design": {"dopant": "Tl", "codopant": null, "share": 50}, "added_cations_1e14_per_cm2": {"Tl": 7.26}, "method": "Learned potentials made this structure. NEP89 quenched the two films, and PET-MAD relaxed them, and then, with every mass set to 25 u, melted the middle of the stack at 5000 K, held it at 3200 K for 4.5 ps, cooled it to 1400 K in 9 ps and then to 100 K, and relaxed it. r²SCAN at 500 eV (PAW, Γ point, dipole correction) then relaxed it for up to 12 steps, towards 0.12 eV/Å. Atoms tagged 0 stayed where the potentials put them, and those tagged 2 moved as one body. The undoped stacks' and crystalline oxides' values were calculated beforehand in the DFT code, with the same PAW files. A threshold shift is the vacuum step of a blank, which is the same stack with a layer of HfO₂, less this stack's.", "check_against_measurements": "This method missed its check: for six elements, differences between mean shifts were 0.32 V off, where 0.25 was allowed and predicting no change gives 0.44. That supports a large change's direction, and not its size. The other quantities are unchecked. No measured shift was compared for Tl.", "limits": "There is no silicon channel, gate metal or fixed charge, and the layer was put at the interface by hand. The potentials have no explicit long-range electrostatics. PET-MAD's energies favour large dipoles more than r²SCAN's do, so it probably exaggerates differences between layers. The slab's free faces can set its gap. The melt's height is fixed by an assumed volume for each oxide, which the added thickness mostly repeats.", "note": "This is one small glass. Its step scatters from glass to glass by 0.6 to 1.2 V, depending on the layer, so only the mean of many is a prediction. A state's shares are as the DFT code divides it among the atoms, and another division would give other shares.", "zero_of_the_shifts": "The blank only adds HfO₂ to HfO₂, which should shift nothing, yet its vacuum step lies 0.26 ± 0.05 V from that of the stack with no layer, for an unknown cause. So the zero of these shifts is unsure by about that much, and those from the blank were mostly more negative than the measured ones.", "threshold_shift_of_all_cells_V": {"mean": -1.111, "standard_error": 0.082, "cells": 122, "mean_from_the_stack_with_no_layer": -0.859}, "r2SCAN": {"vacuum_step_hafnia_less_silica_eV": -0.584, "slab_gap_eV": 3.378, "highest_filled_state_shares": {"Si": 0.0, "O": 0.62, "Hf": 0.05, "Tl": 0.33}, "lowest_empty_state_shares": {"Si": 0.01, "O": 0.3, "Hf": 0.05, "Tl": 0.64}, "threshold_shift_V": -1.017, "largest_force_left_eV_per_angstrom": 0.112, "dopants": {"Tl": {"effective_coordination_number": 3.08, "oxygen_bond_angstrom": 2.616, "share_of_its_oxygens_on_Si": 0.41, "share_of_its_oxygens_on_Hf": 0.73}}, "Si_O_Si_bridges": 45, "oxygens_on_one_Si": 6, "O_O_bonds": 0}, "structure_from_the_learned_potentials": {"cell_angstrom": [10.5, 10.5, 29.0], "elements": "Si Si Si Si O Si O O O O O O O O Si O Si O O O O Si Si O Si O Si Si O Si O Si O O Si O O Si Si O Si O O O Si O Si O O O O O O O O Si O O O Si O O O O O O Si O O O Si O O O O Hf Hf Hf O O Hf O Hf O Hf O O Hf O O Hf Hf O O Hf Hf O O Hf Hf O O O O Hf O O Hf O Hf O O Hf O O O O O O O Hf O O O O Hf Hf O O O O O Hf Hf O O O O O O O O Hf Hf O O Tl Tl Tl O O Tl Tl Tl Tl Tl", "tags": "101101010100101010011001100100000010100100011100110111110010110101011110122222222111122111122121111111221112212121212212111211212211122212122222111111111111", "positions_angstrom": [[5.307, 9.772, 12.53], [0.029, 0.477, 6.138], [4.233, 1.201, 10.803], [1.362, 1.064, 9.785], [0.359, 4.674, 5.499], [9.257, 2.449, 10.973], [9.82, 3.483, 7.521], [8.347, 1.133, 11.434], [0.684, 6.24, 7.709], [6.695, 9.5, 11.683], [0.181, 1.954, 5.487], [3.672, 9.9, 7.791], [10.212, 7.561, 10.016], [10.15, 7.222, 5.51], [4.412, 3.922, 9.407], [7.643, 7.976, 5.588], [10.325, 6.19, 9.118], [6.54, 6.491, 7.386], [8.519, 3.264, 5.218], [4.874, 0.026, 9.872], [1.328, 8.523, 11.992], [5.299, 6.483, 8.398], [2.772, 0.63, 7.189], [5.119, 6.114, 15.27], [8.137, 10.046, 11.152], [7.267, 3.893, 7.441], [9.726, 9.904, 8.659], [2.038, 5.092, 10.969], [4.418, 3.445, 7.89], [9.18, 8.419, 6.015], [9.658, 9.838, 5.339], [4.358, 3.107, 6.319], [4.987, 6.878, 5.307], [2.139, 1.494, 8.417], [2.695, 3.597, 13.683], [1.559, 10.446, 6.347], [4.094, 8.696, 12.201], [0.732, 6.16, 6.079], [6.57, 6.749, 5.798], [5.246, 7.989, 9.029], [3.713, 6.039, 5.97], [9.44, 8.628, 7.634], [3.912, 6.239, 7.574], [4.853, 2.653, 10.359], [4.218, 9.237, 9.133], [2.799, 6.494, 11.314], [8.556, 4.02, 8.396], [9.779, 0.637, 7.583], [4.819, 0.811, 12.26], [9.92, 6.726, 12.607], [2.232, 6.563, 5.577], [0.215, 2.04, 10.348], [5.375, 5.26, 9.504], [9.294, 9.194, 11.902], [8.403, 3.174, 9.768], [10.305, 7.913, 11.655], [7.074, 5.351, 5.148], [8.817, 5.601, 8.718], [9.378, 3.269, 12.315], [9.993, 3.36, 5.91], [0.623, 5.223, 10.182], [2.606, 1.072, 10.851], [3.708, 4.437, 5.622], [0.59, 10.134, 9.532], [3.584, 1.677, 6.23], [1.908, 2.254, 14.053], [7.146, 3.866, 5.816], [2.944, 4.282, 9.909], [2.915, 8.697, 9.906], [8.381, 9.906, 9.559], [2.781, 8.111, 11.401], [5.812, 2.971, 5.586], [0.764, 2.753, 19.595], [0.655, 6.762, 23.8], [7.659, 6.761, 23.792], [4.158, 0.142, 22.322], [5.907, 2.807, 23.422], [7.658, 0.144, 22.324], [5.908, 4.278, 22.03], [9.41, 6.806, 21.837], [9.407, 2.807, 23.429], [4.314, 5.611, 20.216], [4.95, 7.246, 16.899], [4.208, 4.334, 17.331], [5.564, 10.423, 15.925], [5.909, 6.805, 21.837], [9.408, 4.278, 22.038], [5.216, 4.378, 18.991], [5.654, 9.647, 14.075], [4.143, 2.687, 19.66], [7.968, 9.4, 17.527], [7.658, 5.392, 22.319], [7.654, 3.955, 23.85], [9.572, 8.183, 17.652], [0.658, 5.394, 22.325], [7.304, 2.282, 16.846], [4.334, 3.478, 13.548], [7.846, 8.48, 19.484], [2.398, 1.636, 19.731], [4.896, 4.092, 15.47], [6.504, 2.832, 18.654], [2.691, 4.562, 15.017], [2.404, 1.558, 21.84], [2.407, 9.53, 22.038], [9.562, 1.65, 19.61], [6.22, 0.179, 18.011], [5.275, 1.885, 15.981], [0.656, 0.145, 22.325], [5.91, 1.555, 21.839], [6.355, 7.198, 19.86], [2.404, 6.809, 21.841], [7.708, 0.424, 16.034], [4.158, 5.393, 22.321], [6.126, 6.106, 18.098], [4.159, 6.759, 23.795], [6.605, 8.44, 16.394], [9.407, 9.529, 22.033], [4.158, 3.952, 23.848], [3.018, 7.197, 17.462], [5.908, 9.527, 22.033], [5.784, 1.208, 19.683], [9.477, 0.036, 18.402], [7.372, 5.448, 20.204], [0.657, 1.512, 23.8], [4.057, 0.104, 20.161], [10.108, 8.919, 19.452], [2.408, 2.806, 23.425], [4.912, 8.255, 18.967], [7.656, 9.203, 23.85], [0.654, 9.204, 23.851], [0.558, 0.214, 20.256], [1.477, 8.378, 19.301], [3.157, 9.154, 18.493], [2.406, 8.057, 23.426], [4.158, 9.202, 23.849], [0.658, 3.955, 23.852], [8.98, 2.591, 17.902], [7.658, 1.512, 23.799], [2.439, 0.505, 18.125], [4.157, 1.51, 23.794], [2.408, 4.279, 22.036], [9.407, 1.558, 21.843], [5.908, 8.055, 23.422], [9.407, 8.056, 23.423], [1.952, 4.293, 12.371], [4.08, 9.284, 16.6], [8.954, 5.291, 18.223], [1.509, 2.757, 16.55], [1.971, 6.981, 15.142], [7.683, 0.769, 20.258], [6.942, 3.859, 15.718], [10.464, 0.996, 13.72], [7.226, 7.255, 14.083], [9.992, 4.821, 13.976], [6.603, 3.673, 12.377], [1.949, 5.861, 19.172]]}, "structure_after_r2SCAN": {"cell_angstrom": [10.5, 10.5, 29.0], "elements": "Si Si Si Si O Si O O O O O O O O Si O Si O O O O Si Si O Si O Si Si O Si O Si O O Si O O Si Si O Si O O O Si O Si O O O O O O O O Si O O O Si O O O O O O Si O O O Si O O O O Hf Hf Hf O O Hf O Hf O Hf O O Hf O O Hf Hf O O Hf Hf O O Hf Hf O O O O Hf O O Hf O Hf O O Hf O O O O O O O Hf O O O O Hf Hf O O O O O Hf Hf O O O O O O O O Hf Hf O O Tl Tl Tl O O Tl Tl Tl Tl Tl", "tags": "101101010100101010011001100100000010100100011100110111110010110101011110122222222111122111122121111111221112212121212212111211212211122212122222111111111111", "positions_angstrom": [[5.309, 9.814, 12.572], [0.029, 0.477, 6.138], [4.246, 1.214, 10.801], [1.361, 1.08, 9.794], [0.359, 4.674, 5.499], [9.245, 2.465, 10.982], [9.82, 3.483, 7.521], [8.387, 1.129, 11.448], [0.684, 6.24, 7.709], [6.701, 9.542, 11.729], [0.181, 1.954, 5.487], [3.672, 9.9, 7.791], [10.228, 7.581, 9.991], [10.15, 7.222, 5.51], [4.414, 3.927, 9.406], [7.643, 7.976, 5.588], [10.327, 6.196, 9.117], [6.54, 6.491, 7.386], [8.519, 3.264, 5.218], [4.892, 0.046, 9.864], [1.34, 8.546, 11.984], [5.299, 6.483, 8.398], [2.772, 0.63, 7.189], [4.94, 6.342, 15.369], [8.149, 10.05, 11.169], [7.267, 3.893, 7.441], [9.726, 9.904, 8.659], [2.043, 5.118, 10.968], [4.418, 3.445, 7.89], [9.18, 8.419, 6.015], [9.658, 9.838, 5.339], [4.358, 3.107, 6.319], [4.987, 6.878, 5.307], [2.139, 1.494, 8.417], [2.697, 3.62, 13.665], [1.559, 10.446, 6.347], [4.112, 8.718, 12.227], [0.732, 6.16, 6.079], [6.57, 6.749, 5.798], [5.245, 7.993, 9.023], [3.713, 6.039, 5.97], [9.44, 8.628, 7.634], [3.912, 6.239, 7.574], [4.862, 2.666, 10.357], [4.231, 9.253, 9.138], [2.815, 6.518, 11.308], [8.556, 4.02, 8.396], [9.779, 0.637, 7.583], [4.808, 0.838, 12.263], [9.987, 6.685, 12.537], [2.232, 6.563, 5.577], [0.22, 2.06, 10.375], [5.386, 5.26, 9.498], [9.305, 9.179, 11.896], [8.398, 3.162, 9.754], [10.328, 7.919, 11.635], [7.074, 5.351, 5.148], [8.817, 5.601, 8.718], [9.306, 3.338, 12.296], [9.993, 3.36, 5.91], [0.636, 5.233, 10.166], [2.62, 1.081, 10.838], [3.708, 4.437, 5.622], [0.586, 10.151, 9.534], [3.584, 1.677, 6.23], [1.987, 2.222, 13.96], [7.146, 3.866, 5.816], [2.955, 4.306, 9.914], [2.934, 8.728, 9.926], [8.384, 9.905, 9.568], [2.801, 8.135, 11.417], [5.812, 2.971, 5.586], [0.652, 3.033, 19.62], [0.532, 7.068, 23.891], [7.536, 7.068, 23.884], [4.036, 0.449, 22.413], [5.785, 3.114, 23.514], [7.535, 0.451, 22.415], [5.785, 4.584, 22.121], [9.287, 7.113, 21.928], [9.284, 3.113, 23.52], [4.222, 5.92, 20.289], [4.805, 7.523, 16.991], [4.014, 4.533, 17.374], [5.479, 10.656, 15.94], [5.786, 7.112, 21.928], [9.286, 4.584, 22.13], [5.009, 4.625, 19.03], [5.616, 9.752, 14.134], [4.003, 2.964, 19.783], [7.827, 9.674, 17.675], [7.536, 5.699, 22.41], [7.531, 4.261, 23.941], [9.411, 8.431, 17.817], [0.535, 5.701, 22.416], [7.164, 2.534, 16.938], [4.344, 3.653, 13.563], [7.651, 8.78, 19.603], [2.256, 1.919, 19.828], [4.766, 4.277, 15.532], [6.346, 3.125, 18.732], [2.586, 4.563, 15.02], [2.282, 1.864, 21.931], [2.284, 9.837, 22.13], [9.431, 1.934, 19.695], [6.083, 0.496, 18.07], [5.161, 2.12, 16.015], [0.533, 0.451, 22.416], [5.787, 1.861, 21.93], [6.18, 7.44, 19.945], [2.281, 7.115, 21.932], [7.588, 0.68, 16.126], [4.035, 5.7, 22.412], [5.96, 6.344, 18.171], [4.037, 7.066, 23.886], [6.486, 8.699, 16.501], [9.284, 9.836, 22.124], [4.036, 4.259, 23.939], [2.862, 7.483, 17.504], [5.786, 9.833, 22.124], [5.653, 1.497, 19.764], [9.348, 0.305, 18.504], [7.292, 5.77, 20.294], [0.534, 1.819, 23.891], [3.921, 0.38, 20.225], [9.978, 9.195, 19.581], [2.285, 3.113, 23.516], [4.772, 8.53, 19.003], [7.534, 9.51, 23.941], [0.532, 9.511, 23.942], [0.436, 0.522, 20.342], [1.35, 8.708, 19.366], [3.042, 9.474, 18.542], [2.284, 8.364, 23.518], [4.036, 9.508, 23.94], [0.535, 4.261, 23.944], [8.833, 2.84, 17.984], [7.535, 1.818, 23.89], [2.317, 0.827, 18.182], [4.034, 1.817, 23.885], [2.285, 4.586, 22.127], [9.284, 1.864, 21.934], [5.785, 8.362, 23.514], [9.284, 8.362, 23.514], [1.935, 4.329, 12.368], [3.974, 9.576, 16.655], [8.756, 5.607, 18.258], [1.27, 2.834, 16.567], [1.962, 7.021, 15.145], [7.554, 1.066, 20.333], [6.814, 4.122, 15.804], [10.513, 1.006, 13.775], [7.101, 7.318, 14.388], [9.973, 4.882, 13.966], [6.611, 4.021, 12.324], [1.799, 6.21, 19.256]]}, "run_times": ["melt and quench of 2 cells with the learned potential PET-MAD, 64 runs (156 atoms): 1,839 to 5,260 s each on 4 vCPUs (AMD EPYC, Intel Xeon).", "r²SCAN relaxation, 122 runs (156 atoms): 89 to 1,435 s each on 16 vCPUs (AMD EPYC, Intel Xeon).", "HSE06 single point, 4 runs (156 atoms): 441 to 870 s each on 16 vCPUs (AMD EPYC, Intel Xeon)."]}